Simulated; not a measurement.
{"formula": "NbI2Cl5", "space_group": "I4mm", "property": "magnetic ground state among collinear orders", "method": {"name": "r²SCAN+rVV10", "program": "dft", "known_error": "On oxides and halides that come out as metals without a U in our tests, it told rightly whether a magnet has a net moment or is an antiferromagnet in 25 of 44, and gave moments to 32 of 38 that have no magnetic order. Its competing phases and elements may have used any of our builds. Put on one zero, their energies agreed within 0.13 meV per atom in nine of ten, but about one magnetic run in fifty ended in another state."}, "notes": ["The moments are spins alone, and a site's is that within a sphere whose radius is about 0.4 of its atom's shortest bond.", "The values with spin–orbit coupling rest on a further run, with no atom moved and the spins started along c. All the others leave it out.", "Without a U, r²SCAN+rVV10 can turn an insulating oxide or halide with moments into a metal.", "r²SCAN+rVV10 can give a metal moments that are too large, or that the real one lacks, and can choose the wrong order."], "caution": "Some of these results are doubtful; see the notes after them.", "structure": {"cell": {"a": 9.653, "c": 5.798}, "sites": [["Nb", "2a", 0, 0, 0], ["I", "4b", 0, 0.5, 0.1761], ["Cl", "2a", 0, 0, 0.3868], ["Cl", "8c", 0.164, 0.164, 0.9024]], "relaxed_in": "r²SCAN+rVV10", "starting_structure": "a calculated one from the Alexandria database"}, "values": {"magnetic_order": "ferromagnetic", "kind_of_order_is_decided_in_this_method": false, "net_moment_μB_per_formula_unit": 0.18, "magnetisation_T": 0.008, "site_moments_μB": {"I": 0.06}, "spin_polarisation_at_fermi_level_percent": -31, "with_spin_orbit": {"net_spin_moment_μB_per_formula_unit": 0.2}, "without_it_on_the_same_k_points": {"net_spin_moment_μB_per_formula_unit": 0.44}, "list_of_orders": [{"order": "parallel spins", "energy_meV_per_magnetic_atom": 0}, {"order": "no moments", "energy_meV_per_magnetic_atom": 7.8}]}, "ground_state": {"method": "r²SCAN+rVV10", "program": "dft", "energy_above_hull_meV_per_atom": 106}, "notes_on_the_results": {"notes": ["By their coarse meshes of k-points, the list's energies can be several meV off.", "The polarisation is averaged over about 0.1 eV, and is negative since it favours the minority spin.", "The magnetic order is undecided, since the lowest states are too close to rank with confidence. The values are for one of them.", "This is the lowest state found from five collinear starts. The list's distances and energies, per I, are from rougher runs with fewer k-points, on the structure relaxed from parallel spins. With the two compared states relaxed and with the full k-points, the best other state lies 0.4 meV per I higher.", "Its states at the Fermi level have no value with spin–orbit coupling, since the ground state and the further runs with it and without it don't all have the same net moment, which may or may not be the coupling's doing."]}}